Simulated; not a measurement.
{"formula": "Sc2Ti4Sn3N3", "space_group": "C2/c", "property": "orbital make-up of the electronic states", "method": {"name": "r²SCAN, with Löwdin's projections of the states", "program": "our DFT code", "known_error": "In our tests on 61 crystals, our DFT code and VASP agreed within 0.05 eV on a centre and 1 point on a share nine times in ten, but another choice of orbitals often changes a share by 10 to 60% of itself, and typically moves a centre by 0.1 eV, or by 0.3 for an early metal's d and 0.7 for a metal's p."}, "notes": ["Our DFT code projects the states on free atoms' orbitals, made orthogonal by Löwdin's method, and our own script averages over energy, so counts and shares are approximate.", "A shell's centre is the mean energy of the middle 80% of its filled states, over all its element's atoms, and its marks are the means around their 10% and 90% points. Its count includes its share of the bonds, so a formally empty shell has one too.", "What a shell has below the lowest energy that is counted, as in the 2s bands of N, O and F, is left out, so its count can be short.", "Energies are from the Fermi level, and states are counted down to −12 eV, or −17 for Sn 5s. A shell may have gaps between its marks, so its centre is a mean and needn't be a level. Weight in a distant band can pull a mark far out, and the centre too.", "Densities of states are of both spins, and are converged to about 5%, except beside narrow peaks and in dips. Those at the Fermi level are averaged over about 0.1 eV, so beside a steep edge they take in its tail.", "The rest of the states lies in shells that aren't named, such as most elements' outer s, or in no orbital, as between the atoms. Most metals' empty p shells aren't projected on, so their neighbours' counts and shares take in part of that weight.", "The d shell of Sc is wide enough to take in part of the neighbours' states, so its weight in the filled states and at the Fermi level can be too high.", "These states are calculated without spin–orbit coupling, which would split Sn 5p."], "values": {"filled_shells": {"Sc 3d": {"electrons_per_atom": 1.8, "centre_eV": -2.99, "lower_mark_eV": -6.2, "upper_mark_eV": -0.5}, "Ti 3d": {"electrons_per_atom": 2.8, "centre_eV": -2.6, "lower_mark_eV": -5.8, "upper_mark_eV": -0.3}, "Sn 5s": {"electrons_per_atom": 1.4, "centre_eV": -7.91, "lower_mark_eV": -10.9, "upper_mark_eV": -3.5}, "Sn 5p": {"electrons_per_atom": 2.9, "centre_eV": -3.61, "lower_mark_eV": -8.2, "upper_mark_eV": -1.5}, "N 2p": {"electrons_per_atom": 4.2, "centre_eV": -5.29, "lower_mark_eV": -6.2, "upper_mark_eV": -4.4}}, "states_at_the_fermi_level_per_eV_per_atom": 0.55, "mean_states_per_eV_per_atom_in_ranges_from_the_fermi_level": {"−1.5 to 0 eV": 0.38, "−0.3 to 0 eV": 0.42, "0 to 0.3 eV": 0.62, "0 to 1.5 eV": 0.7}, "shares_at_the_fermi_level_percent": {"Ti 3d": 66, "Sc 3d": 14, "Sn 5p": 11, "N 2p": 3, "Sn 5s": 2, "the rest": 4}, "states_at_the_fermi_level_per_eV_per_atom_of_its_element": {"Sc 3d": 0.48, "Ti 3d": 1.09, "Sn 5s": 0.039, "Sn 5p": 0.25, "N 2p": 0.065}}, "structure": {"cell": {"a": 9.57, "b": 5.533, "c": 14.119, "beta": 103.07}, "sites": [["Sc", "8f", 0.052, 0.0814, 0.9124], ["Ti", "8f", 0.1087, 0.4145, 0.0765], ["Ti", "8f", 0.2254, 0.4182, 0.4236], ["Sn", "4e", 0, 0.5619, 0.25], ["Sn", "8f", 0.1779, 0.0938, 0.2506], ["N", "4c", 0.25, 0.25, 0], ["N", "8f", 0.085, 0.2536, 0.5001]], "relaxed_in": "r²SCAN", "starting_structure": "a calculated one from the Open Quantum Materials Database"}, "ground_state": {"method": "r²SCAN", "program": "our DFT code", "energy_above_hull_meV_per_atom": 38, "magnetic_order": "none"}, "notes_on_the_results": {"notes": ["Within 1.5 eV of the Fermi level the density of states, per eV and atom and averaged over about 0.1 eV, is highest (0.84) at +1.25 eV. Within 1.5 eV of the Fermi level it is lowest (0.29) at −0.95 eV."]}, "run_times": {"this_property": ["Our DFT code, r²SCAN single point with density of states (24 atoms, 8×8×8 k-mesh, 14×14×14 k-mesh for the density of states): 4.4 min on 16 vCPUs (AMD EPYC)."]}}